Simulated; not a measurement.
{"formula": "La3MgC4", "space_group": "C2/m", "property": "plasma frequency and Fermi velocity", "method": {"name": "r²SCAN", "program": "The DFT code and BoltzTraP2 26.3.1", "known_error": "In our tests on 28 metals, its plasma frequencies missed the measured ones by 13% in the median and were mostly too high, most of all in the magnets Fe and FeSn, at 1.7 and 2.6 times the measured."}, "notes": ["BoltzTraP2 interpolated the bands from 1161 irreducible k-points. The sums over the Fermi surface are at 300 K, without spin–orbit coupling. The plasma frequency is Drude's, unscreened. All electrons are taken to have one mean free path λ, which isn't calculated. Correlations that make electrons heavier are left out."], "values": {"plasma_frequency_eV": 3.2, "rms_fermi_velocity_1e5_m_per_s": 3.79, "resistivity_times_mean_free_path_1e-16_ohm_m2": 19.6, "lowest_plasma_frequency_eV": 2.97, "highest_plasma_frequency_eV": 3.42, "resistivity_times_mean_free_path_along_best_axis_1e-16_ohm_m2": 16.8, "resistivity_times_mean_free_path_along_worst_axis_1e-16_ohm_m2": 23.1}, "structure": {"cell": {"a": 6.367, "b": 14.329, "c": 4.019, "beta": 128.72}, "sites": [["La", "2a", 0, 0, 0], ["La", "4h", 0, 0.3176, 0.5], ["Mg", "2b", 0, 0.5, 0], ["C", "8j", 0.1363, 0.1306, 0.6562]], "relaxed_in": "r²SCAN", "starting_structure": "a calculated one from the Alexandria database"}, "ground_state": {"method": "r²SCAN", "program": "dft", "energy_above_hull_meV_per_atom": 116, "magnetic_order": "none"}, "notes_on_the_results": {"notes": ["The plasma frequency is 3.42 eV at 2° from the normal to the bc plane, 3.18 along b and 2.97 at 2° from c, with a root mean square of 3.20. On their own k-mesh, these sums have 0.49 states per eV and atom at the Fermi level.", "The resistivity times λ is 16.8 × 10⁻¹⁶ Ω m² normal to the bc plane, 19.8 along c and 23.1 along b, with a harmonic mean of 19.6."]}, "run_times": {"this_property": ["r²SCAN single point with band energies, 5 runs (8 atoms, 320 k-points): from 5 s (bands at 167 k-points) to 49 s (bands at 1,161 k-points) on 16 vCPUs, summing to 2.1 min.", "BoltzTraP2, band interpolation and Boltzmann transport, 3 runs (8 atoms, 5 bands): from 4 s (424 irreducible k-points) to 7 s (1,161 irreducible k-points) on 4 vCPUs (Intel Xeon), summing to 16 s.", "Together these used 35 vCPU-minutes."]}}